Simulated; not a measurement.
{"formula": "Cr2WO6", "space_group": "P4_2/mnm", "property": "lattice thermal conductivity", "of": {"temperature_K": 600}, "method": {"name": "the phonons' Boltzmann equation with three-phonon, four-phonon and isotope scattering but none by spins, and wave-like tunnelling between branches, on forces from r²SCAN+U", "program": "The DFT code, phono3py 4.13 and FourPhonon 1.3, with our own scripts for the force constants", "known_error": "In our test of r²SCAN near 300 K on 44 crystals that are bonded in three dimensions, it lay typically 13% above single crystals' measured values and 50% above polycrystals', and one in ten was off by a factor of 2. None of those was a metal or a magnet, or held hydrogen."}, "notes": ["The crystal is taken as perfectly ordered, and any mixing of its elements on one kind of site, as in a solid solution, would usually lower the conductivity, and greatly if their masses differ widely.", "The conductivity is a mean over directions, for the perfect lattice as it is at 0 K, whether or not that survives to this temperature.", "The force constants were fitted to the forces in 66 randomly displaced supercells, with Born charges found by perturbation theory with PBEsol+U, on the crystal as relaxed in that, with a U of 2.8 eV on Cr and 6.2 eV on W.", "The forces are those of the antiferromagnetic state that was calculated, at 0 K. Heat that the spins carry is left out, and so is their scattering of phonons. That scattering would lower the lattice's part, above all where the spins are disordered. In our test at 300 K, MnF₂, MnO and MnTe, and NiO and Fe₂O₃ with a U, came out at 0.7 to 1.4 times their measured conductivities, but Cr₂O₃ at 3.4 times.", "The strongest bonds set the cubic forces' share, which says little of a loosely held atom.", "The carriers' medians are weighted by the heat that each mode carries, and that of the free path needn't be the product of the other two. These medians follow whichever modes still carry the heat, so more scattering can raise them.", "Branches are counted from the lowest at each wavevector.", "The phonons' mesh has 405 wavevectors, and a listed mode's share of the heat is that of all its equivalent wavevectors together. The modes nearest Γ also stand for the longer waves that the mesh misses, so their shares, and those of the lowest frequencies, depend on the mesh.", "Tunnelling between branches is in the conductivity, and is left out of the shares of the heat and of the medians.", "The grains' walls are taken to scatter every phonon. The values by axis within one grain have the bulk crystal's tunnelling.", "The heat capacity and the diffusivity too are the vibrations' alone.", "Wavevectors q are in the reciprocal axes of the conventional cell.", "The values leave out spin–orbit coupling.", "The remaining notes are on the crystal's structure and ground state.", "In our tests on oxides, the gap in r²SCAN with a U missed measured ones by 0.5 eV on average, and was about as often too wide as too narrow.", "r²SCAN+U can choose the wrong magnetic order, or give one to a crystal that really has none."], "structure": {"cell": {"a": 4.587, "c": 8.892}, "sites": [["Cr", "4e", 0, 0, 0.3351], ["W", "2a", 0, 0, 0], ["O", "4f", 0.299, 0.299, 0], ["O", "8j", 0.3048, 0.3048, 0.3396]], "relaxed_in": "r²SCAN+U (U = 1 eV on Cr and 3 eV on W)", "starting_structure": "a measured one from the Crystallography Open Database"}, "values": {"conductivity_W_per_m_K": 11, "conductivity_by_axis_W_per_m_K": {"a": 11, "b": 11, "c": 12}, "isotopically_pure_conductivity_W_per_m_K": 11, "conductivity_in_100_nm_grains_W_per_m_K": 7.1, "conductivity_by_axis_within_one_100_nm_grain_W_per_m_K": {"a": 7.2, "b": 7.2, "c": 7.0}, "frequency_below_which_heat_is_carried_in_100_nm_grains_cm-1": {"50%": 106, "90%": 306}, "percent_of_heat_by_the_lowest_three_branches_in_100_nm_grains": 56, "lattice_thermal_diffusivity_mm2_per_s": 3.2, "isochoric_heat_capacity_MJ_per_m3_K": 3.62, "heat_carriers": {"median_free_path_nm": 59, "median_speed_km_per_s": 3.8, "median_lifetime_ps": 12, "percent_of_heat_capacity_that_carries_half_the_heat": 0.63}, "frequency_below_which_heat_is_carried_cm-1": {"50%": 80, "90%": 253}, "percent_of_heat_by_frequency_cm-1": {"0 to 50": 23, "50 to 100": 41, "100 to 150": 18, "150 to 200": 4, "200 to 250": 4, "250 to 300": 4, "300 to 350": 3, "over 350": 4}, "percent_of_heat_by_branch": {"1": 35, "2": 19, "3": 17, "4": 4, "5": 7, "6": 2, "7 to 54": 16}, "modes_that_carry_the_most_heat": [{"branch": 1, "at": "q = (1/9, 0, 1/5)", "equivalent_wavevectors": 8, "frequency_cm-1": 43, "speed_km_per_s": 3.8, "lifetime_ps": 62, "percent_of_heat": 5.7}, {"branch": 3, "at": "q = (1/9, 0, 0)", "equivalent_wavevectors": 4, "frequency_cm-1": 53, "speed_km_per_s": 6.4, "lifetime_ps": 28, "percent_of_heat": 4.5}, {"branch": 3, "at": "q = (0, 0, 1/5)", "equivalent_wavevectors": 2, "frequency_cm-1": 60, "speed_km_per_s": 7.9, "lifetime_ps": 38, "percent_of_heat": 4.1}, {"branch": 3, "at": "q = (1/9, 0, 1/5)", "equivalent_wavevectors": 8, "frequency_cm-1": 81, "speed_km_per_s": 7.1, "lifetime_ps": 12, "percent_of_heat": 4.0}, {"branch": 1, "at": "q = (1/9, 0, 0)", "equivalent_wavevectors": 4, "frequency_cm-1": 34, "speed_km_per_s": 4.1, "lifetime_ps": 58, "percent_of_heat": 3.7}, {"branch": 1, "at": "q = (1/9, 1/9, 1/5)", "equivalent_wavevectors": 8, "frequency_cm-1": 44, "speed_km_per_s": 3.5, "lifetime_ps": 46, "percent_of_heat": 3.2}, {"branch": 1, "at": "q = (2/9, 1/9, 1/5)", "equivalent_wavevectors": 16, "frequency_cm-1": 67, "speed_km_per_s": 3.9, "lifetime_ps": 17, "percent_of_heat": 2.5}, {"branch": 2, "at": "q = (1/9, 0, 1/5)", "equivalent_wavevectors": 8, "frequency_cm-1": 55, "speed_km_per_s": 5.0, "lifetime_ps": 16, "percent_of_heat": 2.5}], "heat_capacity_weighted_anharmonic_linewidth_percent_of_frequency": 2.1, "cubic_forces_at_classical_thermal_displacements_percent_of_harmonic": 20, "four_phonon_percent_of_heat_carrying_phonons_scattering": 6, "tunnelling_percent_of_conductivity": 5}, "ground_state": {"method": "r²SCAN+U", "program": "dft", "energy_above_hull_meV_per_atom": 0, "magnetic_order": "antiferromagnetic"}, "notes_on_the_results": {"notes": ["The conductivity would be 6% higher without four-phonon scattering, and unchanged in the relaxation-time approximation.", "Our own correction for the longest sound waves, which phono3py's mesh samples poorly, gives 15% of the conductivity.", "Tunnelling isn't calculated again for the mean values without four-phonon scattering, with one isotope of each element and in grains, but is held at 0.59 W/(m K).", "By the fitted force constants, the lowest optical mode at Γ is 97 cm⁻¹, moving the atoms mostly perpendicular to c, with 79% of its kinetic energy on W and 14% on Cr; and the lowest mode of the waves that double the cell, at Z, is 71 cm⁻¹, moving the atoms mostly perpendicular to c, with 63% of its kinetic energy on W, 21% on Cr and 16% on O.", "A separate calculation of its harmonic spectrum, by frozen waves, found no imaginary mode at its own wavevectors."]}, "run_times": {"this_property": ["Drawing of randomly displaced supercells: 2 s on 4 vCPUs (Intel Xeon).", "r²SCAN+U single point, 70 runs (spin-polarised): from 20 s (72 atoms, 8 k-points) to 2.5 min (90 atoms, 3×3×3 k-mesh) on 16 vCPUs (AMD EPYC), summing to 48 min.", "PBEsol+U single point, 2 runs (18 atoms, spin-polarised): 16 s (75 k-points) and 21 s (192 k-points) on 4 vCPUs (AMD EPYC).", "PBEsol+U relaxation (18 atoms, 75 k-points, spin-polarised, 5 steps): 20 s on 4 vCPUs (AMD EPYC).", "PBEsol+U single point with band energies (18 atoms, 192 k-points, bands at 59 k-points, spin-polarised): 18 s on 16 vCPUs (AMD EPYC).", "PBEsol+U single point with band energies (18 atoms, 192 k-points, bands at 27 k-points, spin-polarised): 55 s on 4 vCPUs (AMD EPYC).", "PBEsol+U DFPT permittivity and Born charges with their ground state (18 atoms, 72 k-points, 576-point k-mesh for the field's response in a reduced basis, spin-polarised): 5.7 min on 16 vCPUs (AMD EPYC).", "phono3py and FourPhonon, phonon Boltzmann transport with three-phonon scattering and randomly sampled four-phonon processes, after a fit of force constants to given forces (18 atoms, 405 three-phonon q-points): 2.5 min on 16 vCPUs (AMD EPYC).", "Together these used 15 vCPU-hours."]}}